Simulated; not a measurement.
{"formula": "CoC8O4F4·4H2O", "space_group": "P-1", "property": "band gap and magnetic moments under pressure", "method": {"name": "r²SCAN+U+rVV10 (U = 2.3 eV on Co), from cells of slightly less and more volume with the shape and atoms relaxed, at 0 K", "program": "dft", "known_error": "In our tests of r²SCAN on nine mostly stiff crystals without moments, the gap's dE/d ln V was on average 1.0 eV from the measured one and its dE/dP 7 meV per GPa, though a soft crystal's error per GPa can be many times that, and those tests say nothing of a magnet's slopes."}, "notes": ["Its molecules, chains or layers are only weakly bound to one another, so the modulus, and any slope per GPa, is rough.", "The remaining notes are on the crystal's structure and ground state.", "In our tests on oxides, the gap in r²SCAN with a U missed measured ones by 0.5 eV on average, and was about as often too wide as too narrow.", "r²SCAN+U+rVV10 can choose the wrong magnetic order, or give one to a crystal that really has none."], "caution": "The crystal's structure or ground state is in some doubt; see the notes after the results.", "values": {"gap_slope_with_pressure_meV_per_GPa": -175, "gap_slope_with_log_volume_eV": 3.99, "least_direct_gap_slope_with_log_volume_eV": 4.41, "log_moment_slope_with_log_volume": -0.01, "hydrostatic_bulk_modulus_GPa": 22.9}, "structure": {"cell": {"a": 5.054, "b": 6.43, "c": 9.004, "alpha": 73.03, "beta": 91.15, "gamma": 74.65}, "sites": [["Co", "1a", 0, 0, 0], ["H", "2i", 0.1611, 0.174, 0.2119], ["H", "2i", 0.188, 0.5882, 0.0853], ["H", "2i", 0.3152, 0.6545, 0.9283], ["H", "2i", 0.4255, -0.0003, 0.1793], ["C", "2i", 0.1845, 0.3652, 0.7625], ["C", "2i", 0.3428, 0.4364, 0.6259], ["C", "2i", 0.3824, 0.3262, 0.5127], ["C", "2i", 0.4614, 0.6128, 0.6085], ["O", "2i", 0.0221, 0.5192, 0.8025], ["O", "2i", 0.2273, 0.1549, 0.8262], ["O", "2i", 0.2244, 0.0395, 0.1792], ["O", "2i", 0.2936, 0.6901, 0.0254], ["F", "2i", 0.264, 0.163, 0.5161], ["F", "2i", 0.4339, 0.7263, 0.7134]], "relaxed_in": "r²SCAN+U+rVV10 (U = 2.3 eV on Co)", "starting_structure": "a measured one from the Crystallography Open Database"}, "ground_state": {"method": "r²SCAN+U+rVV10", "program": "dft", "energy_above_hull_meV_per_atom": 202, "band_gap_eV": 3.23, "magnetic_order": "ferromagnetic", "kind_of_order_is_decided_in_this_method": false}, "notes_on_the_results": {"notes": ["With 2% less and more volume (steps of 0.02 in ln V), and the shape and atoms relaxed, in the same magnetic order, the pressure changes by +0.49 and −0.43 GPa, which is a bulk modulus of 22.9 GPa. Each 1% of volume changes a by 0.39%, b by −0.03% and c by 0.51%, and the angles too.", "The r²SCAN+U+rVV10 gap changes by −86 meV when squeezed and by +73 meV when stretched, so dE/d ln V is 3.99 eV and dE/dP is −174.7 meV per GPa.", "The least direct gap changes by −90 meV when squeezed and by +87 meV when stretched, so its dE/d ln V is 4.41 eV and its dE/dP is −193.0 meV per GPa.", "The integral of the spin density's size, which is 0.11 μB per atom, changes by +0.02% when squeezed and by −0.02% when stretched, so d ln m/d ln V is −0.01. The net moment doesn't change.", "The remaining notes are on the crystal's structure and ground state.", "Its volume ends 7% smaller than in the measured structure from which it began. The calculation leaves out thermal and zero-point expansion.", "The magnetic order is undecided, since the lowest states are too close to rank with confidence."]}, "run_times": {"this_property": ["r²SCAN+U+rVV10 relaxation in a fixed cell, 9 runs (29 atoms, 140 k-points, spin-polarised): from 39 s (1 step) to 2.9 min (7 steps) on 16 vCPUs (AMD EPYC), summing to 17 min.", "r²SCAN+U+rVV10 single point with band energies, 3 runs (29 atoms, 140 k-points, bands at 72 k-points, spin-polarised): 31 to 47 s each on 16 vCPUs (AMD EPYC), summing to 1.9 min.", "Together these used 5.1 vCPU-hours."]}}